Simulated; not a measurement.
{"formula": "Ti3PN2", "space_group": "P6_3/mmc", "property": "orbital make-up of the electronic states", "method": {"name": "r²SCAN, with Löwdin's projections of the states", "program": "our DFT code", "known_error": "In our tests on 61 crystals, our DFT code and VASP agreed within 0.05 eV on a centre and 1 point on a share nine times in ten, but another choice of orbitals often changes a share by 10 to 60% of itself, and typically moves a centre by 0.1 eV, or by 0.3 for an early metal's d and 0.7 for a metal's p."}, "notes": ["Our DFT code projects the states on free atoms' orbitals, made orthogonal by Löwdin's method, and our own script averages over energy, so counts and shares are approximate.", "A shell's centre is the mean energy of the middle 80% of its filled states, over all its element's atoms, and its marks are the means around their 10% and 90% points. Its count includes its share of the bonds, so a formally empty shell has one too.", "What a shell has below the lowest energy that is counted, as in the 2s bands of N, O and F, is left out, so its count can be short.", "Energies are from the Fermi level, and states are counted down to −12 eV. A shell may have gaps between its marks, so its centre is a mean and needn't be a level. Weight in a distant band can pull a mark far out, and the centre too.", "Densities of states are of both spins, and are converged to about 5%, except beside narrow peaks and in dips. Those at the Fermi level are averaged over about 0.1 eV, so beside a steep edge they take in its tail.", "The rest of the states lies in shells that aren't named, such as most elements' outer s, or in no orbital, as between the atoms. Most metals' empty p shells aren't projected on, so their neighbours' counts and shares take in part of that weight."], "values": {"filled_shells": {"Ti 3d": {"electrons_per_atom": 2.7, "centre_eV": -3.42, "lower_mark_eV": -6.6, "upper_mark_eV": -0.4}, "P 3p": {"electrons_per_atom": 3.7, "centre_eV": -4.0, "lower_mark_eV": -6.4, "upper_mark_eV": -1.4}, "N 2p": {"electrons_per_atom": 4.2, "centre_eV": -5.52, "lower_mark_eV": -6.9, "upper_mark_eV": -4.1}}, "states_at_the_fermi_level_per_eV_per_atom": 0.64, "mean_states_per_eV_per_atom_in_ranges_from_the_fermi_level": {"−1.5 to 0 eV": 0.37, "−0.3 to 0 eV": 0.47, "0 to 0.3 eV": 0.53, "0 to 1.5 eV": 0.66}, "shares_at_the_fermi_level_percent": {"Ti 3d": 80, "N 2p": 11, "P 3p": 5, "the rest": 4}, "states_at_the_fermi_level_per_eV_per_atom_of_its_element": {"Ti 3d": 1.02, "P 3p": 0.18, "N 2p": 0.21}}, "structure": {"cell": {"a": 3.093, "c": 16.228}, "sites": [["Ti", "2a", 0, 0, 0], ["Ti", "4f", "1/3", "2/3", 0.1434], ["P", "2b", 0, 0, 0.25], ["N", "4f", "1/3", "2/3", 0.5743]], "relaxed_in": "r²SCAN", "starting_structure": "a calculated one from the Open Quantum Materials Database"}, "ground_state": {"method": "r²SCAN", "program": "our DFT code", "energy_above_hull_meV_per_atom": 88, "magnetic_order": "none"}, "notes_on_the_results": {"notes": ["Within 1.5 eV of the Fermi level the density of states, per eV and atom and averaged over about 0.1 eV, is highest (1.13) at the upper end of that range. Within 1.5 eV of the Fermi level it is lowest (0.21) at −0.40 eV."]}, "run_times": {"this_property": ["Our DFT code, r²SCAN single point with density of states (12 atoms, 507 k-points, 2,304-point k-mesh for the density of states): 17 s on 16 vCPUs (Intel Xeon)."]}}